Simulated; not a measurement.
{"title": "Dissociative adsorption, on bare Cu(111): N₂H₄ dissociates at its N–N bond", "sort": "dissociative adsorption", "process": "Steps of this sort occur in chemical vapour and atomic layer deposition. These molecules and this surface are one of many combinations that were calculated for comparison, and need not be a working process.", "equation": "N₂H₄ → NH₂* + NH₂*", "notation": "A star marks what is bound to the surface.", "surface": "bare Cu(111)", "molecules": ["N₂H₄, hydrazine"], "series": [{"series": "on several surfaces: N₂H₄ dissociates at its N–N bond", "what_changes": "the surface", "here": "bare Cu(111)"}], "method": {"slab": "The slab was cut from the bulk crystal, with 4 atomic layers. The lowest 2 are held at the bulk's places. The cell has r²SCAN+rVV10's own lattice constants. For this record DFT relaxed all but the 32 held atoms of the slab's 64 (Cu₆₄), in a periodic cell of 10.07 by 10.07 Å at 120° (0.88 nm²) that is 22.5 Å high.", "dft": "Plane-wave PAW DFT in our DFT code, with a cutoff of 510 eV (around which the plane waves fade out), a 4×4 mesh of k-points shifted from Γ by 0.5 and 0.5 of a step, Gaussian smearing of 0.2 eV and a dipole correction. Each gas is one molecule in a box, at the same cutoff. Structures were converged on r²SCAN+rVV10's own forces, to 0.03 eV/Å unless a doubt says otherwise, by our optimiser, in which a learned potential only chooses the next point. Each energy is then a single point with a search for lower electronic states, magnetic ones included. The values in rev-vdW-DF2 and RPBE are such single points on r²SCAN+rVV10's structures, and not those methods' own minima or saddles. RPBE has no dispersion term, so can put a state that dispersion binds, as it does a large adsorbed molecule, far too high.", "search": "Paths were searched with the potential PET-MAD (PET-MAD-S 1.6, learned from r²SCAN without spin), with D3(BJ) added. From 2 choices of reacting atoms it relaxed 219 poses with the bonds half made, tried to climb from 35 of them to saddles, and drove the bonds from 20 other starts, and found 50 paths, repeats included. The choices were of these sorts: over one Cu atom; with the molecule's N brought to a Cu atom bonded to nine Cu, and its N to a Cu atom bonded to nine Cu. A second learned potential made 135 further searches for saddles and relaxed 200 poses of the adsorbed gas. 2 of the lowest paths were then tried in DFT. The record gives one that runs downhill from the gas if there is one, and otherwise the lowest, preferring those without side reactions. Each saddle has a negative curvature in DFT, and was followed down on both sides. A lower path, or another reaction altogether, may exist. Any barrier between the gas and the path's start wasn't searched for in DFT.", "zero_point_terms": "They are harmonic, from the vibrations of 8 atoms at and around the reacting bonds, with all the others held. Each is for r²SCAN+rVV10's own states, and needn't suit a method whose value is between others.", "warnings": "The optimiser's points go through the program's interface for dynamics, which can warn of a trajectory's energy whenever the search jumps to an unrelated structure. A real change of electronic state at a given structure shows against its single point, and is then listed as a doubt."}, "known_errors": ["This sort of step missed our check against measurements. Against 10 barriers from the gas to the dissociation of H₂, CH₄ and NH₃ on elemental metals, derived from experiments, r²SCAN+rVV10 was off by 0.34 eV on average (55% of their mean size), and too low in 9. Of 24 differences over 0.3 eV between those cases, r²SCAN+rVV10 had the right sign in 24, and was off by 0.26 eV (35%) on average. Most of the references are for a rigid face, where ours relaxes. That of H₂ on Ru is on the way in from the gas, where ours is a later saddle. No precursor was checked.", "In 97 random steps of this kind, searched with one potential, a second search with twice the tries found a path more than 0.1 eV lower, or one with no barrier, in 16, where barriers averaged 0.9 eV. Three slower ones hadn't ended, and neither search can find a mechanism that wasn't among its routes.", "On our structures, mostly of non-metals, VASP's single points repeated 133 of r²SCAN+rVV10's barriers to 0.008 eV on average (1% of their mean size), and 159 reaction energies to 0.012 eV (1%). A finer k-mesh moved such values by under 0.01 eV on average (under 1%), and by 0.17 eV at most.", "Energies are electronic ones, extrapolated to no smearing, with no zero-point, thermal or entropy terms and no spin–orbit coupling. They hold for this slab and coverage, and the slab's size wasn't varied for this case."], "reacting_bonds": {"site_and_mechanism": "with the molecule's N brought to a Cu atom bonded to nine Cu, and its N to a Cu atom bonded to nine Cu", "bonds_to_break": ["N65–N66"], "pairs_that_the_search_drew_together": ["N65–Cu60", "N66–Cu59"]}, "outcome": "One saddle was found on the path.", "values": [{"quantity": "barrier", "definition": "The energy of the saddle less that of the path's start.", "eV": {"r²SCAN+rVV10": 0.88, "rev-vdW-DF2": 0.82, "RPBE": 0.83}, "agreement": "The slab's 2 methods with dispersion span 0.06 eV, or 7% of r²SCAN+rVV10's value.", "zero_point_term_to_add_eV": {"r²SCAN+rVV10": -0.15}}, {"quantity": "saddle's energy from the gas", "definition": "The energy of the saddle less that of the reactants apart. It's negative where the saddle lies below the gas's level.", "eV": {"r²SCAN+rVV10": -0.11, "rev-vdW-DF2": 0.07, "RPBE": 0.87}, "agreement": "The slab's 2 methods with dispersion disagree on the sign, and span 0.18 eV, or 164% of r²SCAN+rVV10's value. RPBE, without dispersion, has the opposite sign to r²SCAN+rVV10.", "zero_point_term_to_add_eV": {"r²SCAN+rVV10": -0.09}}, {"quantity": "reverse barrier", "definition": "The energy of the saddle less that of the path's end.", "eV": {"r²SCAN+rVV10": 2.0, "rev-vdW-DF2": 1.7, "RPBE": 1.6}, "agreement": "The slab's 2 methods with dispersion span 0.30 eV, or 15% of r²SCAN+rVV10's value.", "zero_point_term_to_add_eV": {"r²SCAN+rVV10": -0.02}}, {"quantity": "largest rise", "definition": "Each method's own largest rise from one state to a later one, between the reactants and the products, among the states that it calculated. In r²SCAN+rVV10 it's from the path's start to the saddle.", "eV": {"r²SCAN+rVV10": 0.88, "rev-vdW-DF2": 0.82, "RPBE": 0.87}, "agreement": "The slab's 2 methods with dispersion span 0.06 eV, or 7% of r²SCAN+rVV10's value.", "zero_point_term_to_add_eV": {"r²SCAN+rVV10": -0.15}}, {"quantity": "adsorption energy", "definition": "The energy of the path's start less that of the reactants apart. It's negative where the gas binds, before it reacts. Only places near the reacting sites were searched.", "eV": {"r²SCAN+rVV10": -0.98, "rev-vdW-DF2": -0.75, "RPBE": 0.05}, "agreement": "The slab's 2 methods with dispersion agree on the sign, and span 0.23 eV, or 23% of r²SCAN+rVV10's value. RPBE, without dispersion, has the opposite sign to r²SCAN+rVV10.", "zero_point_term_to_add_eV": {"r²SCAN+rVV10": 0.07}}, {"quantity": "reaction energy", "definition": "The energy of the path's end less that of the reactants apart. It's negative where the step releases energy. The product is the minimum in which this path ends, and may not be the lowest.", "eV": {"r²SCAN+rVV10": -2.11, "rev-vdW-DF2": -1.63, "RPBE": -0.73}, "agreement": "The slab's 2 methods with dispersion agree on the sign, and span 0.48 eV, or 23% of r²SCAN+rVV10's value. RPBE, without dispersion, has the same sign as r²SCAN+rVV10.", "zero_point_term_to_add_eV": {"r²SCAN+rVV10": -0.06}}], "rate_constants": {"about": "log₁₀ of rates in s⁻¹ over one saddle at one site, by harmonic transition-state theory. Each takes its method's energies, and r²SCAN+rVV10's quantum vibrations of the atoms that the zero-point terms cover, with those under 50 cm⁻¹ raised to that. The spread is that of the methods with dispersion. It isn't the whole error, since tunnelling, other paths, anharmonic motion and the other atoms' entropy are left out. None is given where a barrier is too low for the theory, or from a molecule that the method binds by under 3kT. They haven't been checked against measurements, and aren't rates of growth or etching.", "tables": [{"of": "From the gas over the saddle. It's for a free site and an ideal gas at 1 Torr, and holds while adsorbed molecules mostly desorb again. None is given where they would mostly fill the site.", "rates": [{"celsius": 100, "log10_per_second": {"r²SCAN+rVV10": null, "rev-vdW-DF2": 1.8, "RPBE": -9.0}}, {"celsius": 200, "log10_per_second": {"r²SCAN+rVV10": 3.8, "rev-vdW-DF2": 1.9, "RPBE": -6.6}, "spread_in_decades": 1.9}, {"celsius": 300, "log10_per_second": {"r²SCAN+rVV10": 3.6, "rev-vdW-DF2": 2.0, "RPBE": -5.0}, "spread_in_decades": 1.6}, {"celsius": 400, "log10_per_second": {"r²SCAN+rVV10": 3.5, "rev-vdW-DF2": 2.1, "RPBE": -3.9}, "spread_in_decades": 1.4}]}, {"of": "From the path's start over the saddle. The molecule can desorb instead, so this doesn't rank gases by how readily they react.", "rates": [{"celsius": 100, "log10_per_second": {"r²SCAN+rVV10": 3.3, "rev-vdW-DF2": 4.1, "RPBE": null}, "spread_in_decades": 0.8}, {"celsius": 200, "log10_per_second": {"r²SCAN+rVV10": 5.5, "rev-vdW-DF2": 6.1, "RPBE": null}, "spread_in_decades": 0.6}, {"celsius": 300, "log10_per_second": {"r²SCAN+rVV10": 6.9, "rev-vdW-DF2": 7.4, "RPBE": null}, "spread_in_decades": 0.5}, {"celsius": 400, "log10_per_second": {"r²SCAN+rVV10": 7.9, "rev-vdW-DF2": 8.4, "RPBE": null}, "spread_in_decades": 0.5}]}, {"of": "Backwards from the path's end over the saddle.", "rates": [{"celsius": 100, "log10_per_second": {"r²SCAN+rVV10": -13.6, "rev-vdW-DF2": -9.5, "RPBE": -8.1}, "spread_in_decades": 4.1}, {"celsius": 200, "log10_per_second": {"r²SCAN+rVV10": -7.8, "rev-vdW-DF2": -4.6, "RPBE": -3.5}, "spread_in_decades": 3.2}, {"celsius": 300, "log10_per_second": {"r²SCAN+rVV10": -4.1, "rev-vdW-DF2": -1.5, "RPBE": -0.6}, "spread_in_decades": 2.6}, {"celsius": 400, "log10_per_second": {"r²SCAN+rVV10": -1.5, "rev-vdW-DF2": 0.7, "RPBE": 1.5}, "spread_in_decades": 2.2}]}]}, "notes": ["A separate search over sites and conformers found no product of this equation alone that lies more than 0.05 eV below this path's."], "states": {"about": "All of these are r²SCAN+rVV10's, unless a key names another method. An atom's number is its place in the cell, and a bonded neighbour is any atom within about 1.3 times the sum of the covalent radii, which at a saddle can be a mere contact. Energies count from the surface before the step, with any arriving gas far away. An imaginary wavenumber is from DFT's curvature along a direction that the optimiser's model gave, so its size is a lower limit. Stiff vibrations are the harmonic ones above 1300 cm⁻¹, of the atoms around the reacting bonds alone. Atoms' moments are Hirshfeld's. Where a molecule has no bound empty level, its LUMO is a state of its box. A d band's centre is taken from 10 eV below the Fermi level to 5 eV above. The dipole is the whole cell's, and is positive where its positive end is on top.", "in_order": [{"state": "the surface before the step", "is": "a minimum", "bonded_neighbours_Å": {"Cu59": "9 Cu at 2.50 to 2.52", "Cu60": "9 Cu at 2.50 to 2.52"}, "bader_charges_e": {"Cu59": -0.03, "Cu60": -0.03}, "work_function_eV": 4.93, "d_band_centres_from_the_fermi_level_eV": {"Cu59": -2.64, "Cu60": -2.64}, "dipole_e_Å": 0.0}, {"state": "the arriving gas", "is": "a molecule of N₂H₄", "lengths_Å": {"N65–N66": 1.43}, "stiff_vibrations_per_cm": [1305, 1338, 1673, 1686, 3441, 3453, 3547, 3556], "bonded_neighbours_Å": {"N65": "H68 1.01, H67 1.02, N66 1.43", "N66": "H69 1.01, H70 1.02, N65 1.43"}, "bader_charges_e": {"N65": -0.69, "N66": -0.69}, "homo_lumo_gap_eV": {"r²SCAN+rVV10": 5.77}}, {"state": "the path's start", "is": "a minimum", "energy_eV": -0.98, "lengths_Å": {"N65–N66": 1.45, "N65–Cu60": 2.16, "N66–Cu59": 2.16}, "stiff_vibrations_per_cm": [1381, 1618, 1630, 3380, 3381, 3472, 3479], "bonded_neighbours_Å": {"Cu59": "N66 2.16, 9 Cu at 2.50 to 2.60", "Cu60": "N65 2.16, 9 Cu at 2.50 to 2.61", "N65": "H68 1.02, H67 1.02, N66 1.45, Cu60 2.16", "N66": "H70 1.02, H69 1.02, N65 1.45, Cu59 2.16"}, "bader_charges_e": {"Cu59": 0.14, "Cu60": 0.14, "N65": -0.73, "N66": -0.73, "sum over the atoms from the gas": 0.11}, "work_function_eV": 3.35, "dipole_e_Å": 0.77}, {"state": "the saddle", "is": "a saddle", "energy_eV": -0.11, "lengths_Å": {"N65–N66": 1.98, "N65–Cu60": 1.95, "N66–Cu59": 1.95}, "imaginary_wavenumber_per_cm": 558, "stiff_vibrations_per_cm": [1494, 1519, 3403, 3407, 3523, 3526], "bonded_neighbours_Å": {"Cu59": "N66 1.95, 9 Cu at 2.49 to 2.63", "Cu60": "N65 1.95, 9 Cu at 2.49 to 2.63", "N65": "H67 1.02, H68 1.02, Cu60 1.95", "N66": "H70 1.02, H69 1.02, Cu59 1.95"}, "bader_charges_e": {"Cu59": 0.21, "Cu60": 0.21, "N65": -0.88, "N66": -0.88, "sum over the atoms from the gas": -0.26}, "moments_muB": {"cell": 0.5, "Cu59": 0.02, "Cu60": 0.02, "N65": 0.21, "N66": 0.21}, "work_function_eV": 3.76, "dipole_e_Å": 0.57}, {"state": "the path's end", "is": "a minimum", "energy_eV": -2.11, "lengths_Å": {"N65–N66": 5.03, "N65–Cu60": 1.96, "N66–Cu59": 1.96}, "stiff_vibrations_per_cm": [1549, 1551, 3447, 3451, 3534, 3534], "bonded_neighbours_Å": {"Cu59": "N66 1.96, 9 Cu at 2.48 to 2.60", "Cu60": "N65 1.96, 9 Cu at 2.48 to 2.60", "N65": "H68 1.02, H67 1.02, Cu60 1.96, Cu57 1.96", "N66": "H70 1.02, H69 1.02, Cu59 1.96, Cu58 1.96"}, "bader_charges_e": {"Cu59": 0.21, "Cu60": 0.21, "N65": -1.19, "N66": -1.19, "sum over the atoms from the gas": -0.9}, "work_function_eV": 4.09, "dipole_e_Å": 0.42, "other_bonds_since_the_reactants": "Cu57–N65 and Cu58–N66 formed"}]}, "structures": {"about": "Positions in Å of the reacting groups and the atoms that hold them, with the vacuum along +z. The slab is periodic in its plane, so two bonded atoms may be printed a cell apart. The minima and saddles are r²SCAN+rVV10's.", "the path's start": "Cu57 5.01 5.84 12.14; Cu58 8.81 -0.74 12.14; Cu59 7.55 1.42 12.23; Cu60 6.27 3.68 12.23; N65 6.39 3.05 14.30; N66 7.43 2.05 14.30; H67 5.50 2.56 14.38; H68 6.48 3.69 15.08; H69 7.34 1.40 15.08; H70 8.32 2.54 14.38", "the saddle": "Cu57 5.01 5.84 12.14; Cu58 8.82 -0.75 12.14; Cu59 7.57 1.41 12.25; Cu60 6.25 3.69 12.25; N65 6.41 3.40 14.17; N66 7.42 1.70 14.17; H67 5.58 3.16 14.72; H68 6.99 4.01 14.74; H69 6.85 1.09 14.74; H70 8.25 1.94 14.71", "the path's end": "Cu57 5.00 5.82 12.26; Cu58 8.80 -0.75 12.26; Cu59 7.52 1.46 12.26; Cu60 6.28 3.61 12.26; N65 5.67 4.73 13.75; N66 8.19 0.38 13.75; H67 4.97 4.33 14.36; H68 6.38 5.14 14.35; H69 7.48 -0.03 14.36; H70 8.90 0.79 14.35"}, "run_times": ["search for the step's paths with the learned potential PET-MAD and D3(BJ) (70 atoms): 2,548 s on 16 vCPUs (AMD EPYC).", "first guesses at the step's saddles with the learned potential PET-MAD and D3(BJ) (70 atoms): 215 s on 16 vCPUs (AMD EPYC).", "searches for saddles and their ends with a learned potential, and not DFT, 3 runs (70 atoms): 6 to 96 s each on one shared H100.", "turning groups about their bonds, with no energies: 2 s on 4 vCPUs (AMD EPYC).", "relaxations with a learned potential, and not DFT, 2 runs (70 atoms): 10 to 26 s each on one shared H100.", "checks of the proposed structures with the learned potential PET-MAD and D3(BJ), 2 runs (70 atoms): 17 to 68 s each on 8 vCPUs (AMD EPYC, Intel Xeon).", "r²SCAN+rVV10 relaxation in our DFT code, with the learned potential PET-MAD choosing the steps, 8 runs (64 to 70 atoms): 60 to 395 s each on 16 vCPUs (AMD EPYC, Intel Xeon).", "r²SCAN+rVV10 single point in our DFT code, with a search for lower electronic states, 11 runs (64 to 70 atoms): 388 to 1,163 s each on 16 vCPUs (AMD EPYC, AMD EPYC 9755, Intel Xeon, Intel Xeon 6975P-C).", "r²SCAN+rVV10 relaxation of a molecule in our DFT code, with the learned potential PET-MAD choosing the steps (6 atoms): 12 s on 8 vCPUs (AMD EPYC).", "r²SCAN+rVV10 single point of a molecule in our DFT code, with a search for lower electronic states (6 atoms): 12 s on 8 vCPUs (AMD EPYC).", "r²SCAN+rVV10 search for saddles and their ends in our DFT code, with the learned potential PET-MAD choosing the steps (70 atoms): 1,384 s on 16 vCPUs (AMD EPYC).", "r²SCAN+rVV10 search for saddles and their ends in our DFT code, with the learned potential PET-MAD choosing the steps (70 atoms): 2,106 s on 32 vCPUs (AMD EPYC).", "r²SCAN+rVV10 single point in our DFT code, with a search for lower electronic states, 3 runs (70 atoms): 314 to 498 s each on 32 vCPUs (AMD EPYC, Intel Xeon).", "search for the lowest product with the learned potential PET-MAD and D3(BJ) (70 atoms): 338 s on 16 vCPUs (AMD EPYC).", "rev-vdW-DF2 single point of a molecule in our DFT code, with a search for lower electronic states (6 atoms): 9 s on 8 vCPUs (AMD EPYC).", "RPBE single point of a molecule in our DFT code, with a search for lower electronic states (6 atoms): 5 s on 8 vCPUs (AMD EPYC).", "rev-vdW-DF2 single point in our DFT code, with a search for lower electronic states (64 atoms): 186 s on 16 vCPUs (AMD EPYC).", "RPBE single point in our DFT code, with a search for lower electronic states (64 atoms): 213 s on 16 vCPUs (AMD EPYC).", "rev-vdW-DF2 single points on 3 structures in our DFT code, with a search for lower electronic states (70 atoms): 933 s on 32 vCPUs (AMD EPYC 9755).", "RPBE single points on 3 structures in our DFT code, with a search for lower electronic states (70 atoms): 820 s on 32 vCPUs (AMD EPYC 9755).", "r²SCAN+rVV10 force constants by finite differences in our DFT code, 3 runs (64 to 70 atoms): 257 to 2,732 s each on 16 vCPUs (AMD EPYC, AMD EPYC 9755, Intel Xeon 6975P-C).", "r²SCAN+rVV10 force constants by finite differences in our DFT code (6 atoms): 61 s on 8 vCPUs (AMD EPYC).", "r²SCAN+rVV10 force constants by finite differences in our DFT code (70 atoms): 2,053 s on 32 vCPUs (AMD EPYC)."]}